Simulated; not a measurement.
{"formula": "ScAg3", "space_group": "Pmmn", "property": "relaxed structure and formation energy", "method": {"name": "r²SCAN", "program": "dft", "known_error": "On alloys and other crystals with few anions or none in our tests, it missed measured formation enthalpies by 0.05 eV per atom and volumes by 1.5% on average. Its competing phases and elements may have used any of our builds. Put on one zero, their energies agreed within 0.13 meV per atom in nine of ten, but about one magnetic run in fifty ended in another state."}, "notes": ["A learned potential took the relaxation's first steps, and DFT finished it. No distortion of lower symmetry was looked for, except any that an order of spins or orbitals brings, so the crystal may be unstable against one.", "The hull is built from a list of measured and predicted phases of these elements, in the same method. Most of those were relaxed by a learned potential and then loosely by DFT, which in a few left the potential's cell as it was.", "In our tests the cohesive energies of 22 transition metals missed by 0.4 eV per atom on average, and a compound carries its elements' errors in proportion.", "The states at the Fermi level are averaged over about 0.1 eV.", "A label such as Ag1 counts that element's sites, in the structure's order.", "The formation energy is relative to hcp Sc (ferromagnetic in r²SCAN, unlike the real metal; the moments lower that metal by about 40 meV per Sc atom) and fcc Ag."], "caution": "Some of these results are doubtful; see the notes after them.", "structure": {"origin_choice": 2, "cell": {"a": 4.853, "b": 5.895, "c": 5.057}, "sites": [["Sc", "2a", 0.25, 0.25, 0.1532], ["Ag", "2b", 0.25, 0.75, 0.1677], ["Ag", "4e", 0.25, 0.5028, 0.6611]], "relaxed_in": "r²SCAN", "before_relaxation": {"source": "a calculated one from the Open Quantum Materials Database", "space_group": "Pmmn", "origin_choice": 2, "cell": {"a": 4.872, "b": 5.93, "c": 5.07}, "sites": [["Sc", "2a", 0.25, 0.25, 0.155], ["Ag", "2b", 0.25, 0.75, 0.167], ["Ag", "4e", 0.25, 0.5023, 0.6631]]}}, "values": {"formation_energy_eV_per_atom": -0.208, "energy_above_hull_meV_per_atom": 18, "cohesive_energy_eV_per_atom": 3.37, "band_gap_eV": 0.0, "states_at_fermi_level_per_eV_per_atom": 0.45, "unenhanced_sommerfeld_coefficient_mJ_per_K2_per_mol_of_atoms": 1.06, "density_g_per_cm3": 8.46, "volume_Å3_per_atom": 18.09, "magnetic_order": "none", "dimensions_of_bonding": 3, "is_polar": false, "nearest_neighbours_Å": {"Ag–Ag": 2.89, "Sc–Ag": 2.9}, "neighbours": {"Sc": "12 Ag at 2.90 to 2.98 Å [anticuboctahedron]", "Ag1": "8 Ag (2 at 2.89, 2 at 2.95 and 4 at 2.98 Å) and 4 Sc (2 at 2.92 and 2 at 2.95 Å) [anticuboctahedron]", "Ag2": "8 Ag at 2.89 to 2.98 Å and 4 Sc (1 at 2.90, 1 at 2.97 and 2 at 2.98 Å) [anticuboctahedron]"}, "lowest_mixture_of_other_formulas": [{"formula": "ScAg4", "space_group": "I4/m", "share_of_atoms": 0.625, "formation_energy_eV_per_atom": -0.187, "structure_is_from": "the Materials Project"}, {"formula": "ScAg2", "space_group": "I4/mmm", "share_of_atoms": 0.375, "formation_energy_eV_per_atom": -0.292, "structure_is_from": "the Materials Project"}], "energy_above_that_mixture_meV_per_atom": 18}, "notes_on_the_results": {"notes": ["Learned potentials relaxed some other structures of this formula and put them higher, and DFT didn't calculate them, so one may still be lower. The nearest is in space group Fm-3m, and is estimated to lie about 50 meV per atom higher.", "The relaxed crystal is itself among the listed phases, one from OQMD.", "No lower state came from starting with parallel or opposed spins."]}, "run_times": {"relaxation_and_ground_state": ["The learned potential PET-MAD, first guess at the structure, which DFT may not use (8 atoms): 17 s on 4 vCPUs (AMD EPYC).", "r²SCAN single point, 9 runs (8 atoms): from 8 s (72 k-points, spin-polarised) to 26 s (216 k-points, spin-polarised, light settings) on 4 vCPUs (AMD EPYC), summing to 2.2 min.", "r²SCAN single point, 4 runs (16 atoms, spin-polarised, light settings): from 11 s (108 k-points) to 14 s (5×5×5 k-mesh) on 16 vCPUs (AMD EPYC), summing to 52 s.", "r²SCAN relaxation (8 atoms, 256 k-points, 5 steps): 9 s on 16 vCPUs (AMD EPYC).", "r²SCAN single point with band energies (8 atoms, 300 k-points, bands at 270 k-points): 9 s on 16 vCPUs (AMD EPYC).", "Together these used 28 vCPU-minutes."]}}